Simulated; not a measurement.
{"formula": "Sc13Os3Br16", "space_group": "Pnnm", "property": "Mössbauer parameters", "of": {"nucleus": "189Os"}, "method": {"name": "r²SCAN+rVV10", "program": "dft", "known_error": "These runs use the DFT code's usual PAW data, as the ground state did."}, "notes": ["The parameters are for atoms at rest. Velocities are for the γ ray of 36.2 keV. The coupling is eQVzz, for the ground level's tabulated quadrupole moment Q of +860 mb (Stone, IAEA, INDC(NDS)-0833, 2021). A site's number counts its element's sites in the structure's order.", "The hyperfine field rests on the calculated magnetic order, leaves out its orbital and dipolar parts, which can be as large, and isn't given as a value. It has hardly been tested at this nucleus, and may be several times off.", "The isomer shift is against a source of ¹⁸⁹Ir, from the density at the nucleus by a straight line that is fitted to the measured shifts of 5 sites. So few sites, none of them in an alloy, make the known error itself unsure, and three of them are complex ions, which we calculated in salts of our own choice. We haven't compared this nucleus's calculated couplings with measured ones.", "Spin–orbit coupling is left out, which can move the gradients at and beside Os. In our tests it moved some heavy elements' by next to nothing, and Bi's in Bi₂Se₃ by over half.", "The gradients are those of the magnetic state, whose order, uneven filling of the orbitals or slight distortion can give a site a gradient or an asymmetry that the structure's symmetry forbids.", "The remaining notes are on the crystal's structure and ground state.", "Without a U, r²SCAN+rVV10 can turn an insulating oxide or halide with moments into a metal.", "r²SCAN+rVV10 can give a metal moments that are too large, or that the real one lacks, and can choose the wrong order."], "caution": "The crystal's structure or ground state is in some doubt; see the notes after the results.", "values": {"sites": {"Os1": {"isomer_shift_mm_per_s": -1.52, "quadrupole_coupling_mm_per_s": 5.06, "Vzz_1e21_V_per_m2": 7.11, "asymmetry": 0.76, "Vzz_axis": "at 36° to its shortest bond (to Sc)", "contact_hyperfine_field_T": null}, "Os2": {"isomer_shift_mm_per_s": -2.12, "quadrupole_coupling_mm_per_s": 8.08, "Vzz_1e21_V_per_m2": 11.4, "asymmetry": 0.31, "Vzz_axis": "at 39° to its shortest bond (to Sc)", "contact_hyperfine_field_T": null}}, "mean_isomer_shift_mm_per_s": -1.92}, "structure": {"cell": {"a": 10.551, "b": 18.755, "c": 8.947}, "sites": [["Sc", "2a", 0, 0, 0], ["Sc", "4g", 0.0536, 0.3813, 0], ["Sc", "4g", 0.2085, 0.5302, 0], ["Sc", "8h", 0.1071, 0.6046, 0.3209], ["Sc", "8h", 0.1811, 0.4389, 0.3185], ["Os", "2d", 0, 0.5, 0.5], ["Os", "4f", 0, 0.5, 0.1618], ["Br", "4g", 0.1305, 0.877, 0], ["Br", "4g", 0.1908, 0.6751, 0], ["Br", "4g", 0.2826, 0.2003, 0], ["Br", "4g", 0.3183, 0.3986, 0], ["Br", "8h", 0.0898, 0.3024, 0.2657], ["Br", "8h", 0.1397, 0.0532, 0.2322]], "relaxed_in": "r²SCAN+rVV10", "starting_structure": "a calculated one from the Materials Project"}, "ground_state": {"method": "r²SCAN+rVV10", "program": "dft", "energy_above_hull_meV_per_atom": 34, "magnetic_order": "ferrimagnetic", "kind_of_order_is_decided_in_this_method": false}, "notes_on_the_results": {"notes": ["At Os1 the calculation gives a contact hyperfine field of −8.1 T, counted as positive along the crystal's net spin moment.", "At Os2 the calculation gives a contact hyperfine field of −14.6 T, counted as positive along the crystal's net spin moment.", "By Löwdin's projections in the DFT code, Os1's d orbitals hold 7.09 electrons, and dxy + dx²−y² − (dxz + dyz)/2 − dz² is −0.04, with z along the axis of Vzz; Os2's d orbitals hold 7.11 electrons, and dxy + dx²−y² − (dxz + dyz)/2 − dz² is −0.04, with z along the axis of Vzz. These counts move charge from anions to cations, so they compare only between sites with like neighbours, and to about 0.03 electron. A positive imbalance makes Vzz more positive, but uneven p orbitals, which aren't counted, often outweigh it.", "The remaining notes are on the crystal's structure and ground state.", "The magnetic order is undecided, since the lowest states are too close to rank with confidence."]}, "run_times": {"this_property": ["r²SCAN+rVV10 single point with electric field gradients (64 atoms, 72 k-points, spin-polarised): 13 min on 16 vCPUs (Intel Xeon).", "r²SCAN+rVV10 single point with electric field gradients on a coarser k-mesh as a check (64 atoms, 36 k-points, spin-polarised): 3.1 min on 16 vCPUs (Intel Xeon).", "r²SCAN+rVV10 single point (64 atoms, 60 k-points, spin-polarised): 22 min on 16 vCPUs (Intel Xeon).", "Together these used 10 vCPU-hours."]}}